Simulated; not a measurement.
{"formula": "CdZn2(PO4)2", "space_group": "P-1", "property": "electric field gradients and quadrupole couplings", "method": {"name": "r²SCAN", "program": "dft", "known_error": "In our tests on 74 crystals, 83 quadrupole couplings of various elements lay typically 10% from the measured ones, and within 25% four times in five, though small ones can be far off."}, "notes": ["The gradients are for atoms at rest. Vzz is the tensor's principal value of largest size. A coupling is the size of eQVzz/h, for the isotope's tabulated quadrupole moment Q (Stone, IAEA, INDC(NDS)-0833, 2021). A site's number counts its element's sites in the structure's order.", "The remaining notes are on the crystal's structure and ground state.", "The gap in r²SCAN is typically 20 to 30% too narrow, by our tests."], "caution": "Some of these results are doubtful; see the notes after them.", "structure": {"cell": {"a": 5.15, "b": 5.221, "c": 6.483, "alpha": 74.93, "beta": 86.01, "gamma": 65.24}, "sites": [["Cd", "1a", 0, 0, 0], ["Zn", "2i", 0.2945, 0.2438, 0.3127], ["P", "2i", 0.3447, 0.3798, 0.7732], ["O", "2i", 0.1165, 0.6867, 0.6783], ["O", "2i", 0.2565, 0.244, 0.9921], ["O", "2i", 0.3657, 0.6048, 0.2007], ["O", "2i", 0.3844, 0.1699, 0.6302]], "relaxed_in": "r²SCAN", "starting_structure": "a calculated one from the Open Quantum Materials Database"}, "values": {"sites": {"Cd": {"Vzz_1e21_V_per_m2": 22.6, "asymmetry": 0.4}, "Zn": {"Vzz_1e21_V_per_m2": -1.9, "asymmetry": 0.91, "Vzz_axis": "at 64° to its shortest bond (to O)", "isotope": "67Zn", "quadrupole_coupling_size_MHz": 5.6, "highest_NQR_line_MHz": 1.5}, "P": {"Vzz_1e21_V_per_m2": -1.34, "asymmetry": 0.58}, "O1": {"Vzz_1e21_V_per_m2": 8.58, "asymmetry": 0.52, "isotope": "17O", "quadrupole_coupling_size_MHz": 5.31, "highest_NQR_line_MHz": 1.52}, "O2": {"Vzz_1e21_V_per_m2": 9.46, "asymmetry": 0.94, "isotope": "17O", "quadrupole_coupling_size_MHz": 5.86, "highest_NQR_line_MHz": 1.56}, "O3": {"Vzz_1e21_V_per_m2": 8.93, "asymmetry": 0.9, "isotope": "17O", "quadrupole_coupling_size_MHz": 5.53, "highest_NQR_line_MHz": 1.49}, "O4": {"Vzz_1e21_V_per_m2": 8.91, "asymmetry": 0.68, "isotope": "17O", "quadrupole_coupling_size_MHz": 5.51, "highest_NQR_line_MHz": 1.54}}}, "ground_state": {"method": "r²SCAN", "program": "dft", "energy_above_hull_meV_per_atom": 8, "magnetic_order": "none"}, "notes_on_the_results": {"notes": ["Where the asymmetry is near 1, Vzz's sign and axis say little."]}, "run_times": {"this_property": ["r²SCAN single point with electric field gradients (13 atoms, 245 k-points): 4 s on 16 vCPUs (AMD EPYC)."]}}